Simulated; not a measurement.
{"formula": "Rb4AgNp3O12", "space_group": "Im-3m", "property": "effective masses", "method": {"name": "r²SCAN without spin–orbit coupling or phonons, as the bare bands' conductivity masses, averaged over each edge's carriers at 300 K", "program": "The DFT code and BoltzTraP2 26.3.1"}, "notes": ["The distance to the next band is the least at one k-point, among the states within 0.1 eV of the edge.", "The masses are averaged over magnetic domains.", "The moments are held in their order, which a real crystal may have lost at 300 K. Another order, even of nearly the same energy, can halve or double a heavy mass.", "Values are capped at 50 mₑ. A heavier mass is only rough, and the interpolation's noise can make it far too light.", "The calculated cell is nearly 4 copies of a smaller one. That folds the bands, so the next band can be the same one, brought from another wavevector.", "In reality an actinide's 5f bands are much changed by spin–orbit coupling and by correlation, which are left out, so the figures for any edge that is made of them are only a rough guide.", "The remaining notes are on the crystal's structure and ground state.", "A partly filled 5f shell has several states in r²SCAN, and a calculation can end in one that is up to 0.1 eV per atom above the lowest, with another gap and another ranking of the magnetic orders.", "The ground state's moments on neptunium are the spins alone, without the orbital moments that spin–orbit coupling brings. The real moments on neptunium, and their order, may be quite different, or they may vanish.", "r²SCAN puts the filled 5f levels of neptunium too high and the empty ones too low, so the real gap may be much wider than r²SCAN's, as it was by 1.5 to 2 eV in our tests of three dioxides.", "With spin–orbit coupling a gap in r²SCAN is usually too narrow, so it needn't be nearer the real one than the gap without.", "r²SCAN can choose the wrong magnetic order, or give one to a crystal that really has none."], "caution": "Some of these results are doubtful; see the notes after them.", "structure": {"cell": {"a": 8.665}, "sites": [["Rb", "8c", 0.25, 0.25, 0.25], ["Ag", "2a", 0, 0, 0], ["Np", "6b", 0, 0.5, 0.5], ["O", "12d", 0.25, 0, 0.5], ["O", "12e", 0.2841, 0, 0]], "relaxed_in": "r²SCAN", "starting_structure": "a calculated one from the Alexandria database"}, "values": {"electron_mass_mₑ": "over 50", "electron_density_of_states_mass_mₑ": 24, "effective_density_of_conduction_states_at_300_K_per_cm3": 2.9e+21, "distance_to_the_next_conduction_band_of_its_spin_eV": 0.45, "hole_mass_mₑ": "over 50", "hole_density_of_states_mass_mₑ": 26, "effective_density_of_valence_states_at_300_K_per_cm3": 3.3e+21, "distance_to_the_next_valence_band_of_its_spin_eV": 0.11}, "ground_state": {"method": "r²SCAN", "program": "dft", "energy_above_hull_meV_per_atom": 0, "magnetic_order": "antiferromagnetic"}, "notes_on_the_results": {"notes": ["Electrons: 220 mₑ in all directions. Their density-of-states mass, with all bands and valleys, is 23.8 mₑ. At the edge's own wavevector, the next band of its spin lies 0.60 eV higher. Among the states within 0.1 eV of the edge, that vertical distance falls to about 0.45 eV.", "Holes: 260 mₑ in all directions. Their density-of-states mass, with all bands and valleys, is 26.1 mₑ. At the edge's own wavevector, the next band of its spin lies 0.56 eV lower. Among the states within 0.1 eV of the edge, that vertical distance falls to about 0.11 eV.", "The gap of these bands, 0.57 eV, is well under HSE06's, 2.51, so their edges may be other states than the real ones, or have other shapes.", "The remaining notes are on the crystal's structure and ground state.", "A distortion to a lower symmetry shifts atoms by up to 0.06 Å, which is averaged out in the structure that is given."], "on_the_method": {"known_error": "We have no test on magnets or on bands as narrow as its electrons' and holes', whose masses depend strongly on the functional, and whose real carriers often hop as small polarons."}}, "run_times": {"this_property": ["r²SCAN single point with band energies, 4 runs (20 atoms, 108 k-points, spin-polarised): from 51 s (bands at 38 k-points) to 2.4 min (bands at 320 k-points) on 16 vCPUs (Intel Xeon), summing to 6.7 min.", "BoltzTraP2, band interpolation and Boltzmann transport (20 atoms, 10 bands, 237 irreducible k-points): 6 s on 4 vCPUs (AMD EPYC).", "Together these used 1.8 vCPU-hours."]}}